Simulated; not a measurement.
{"formula": "C7H14AgF3O3S4Si", "space_group": "P2_1", "property": "band gap under pressure", "method": {"name": "r²SCAN+rVV10, from cells of slightly less and more volume with the shape and atoms relaxed, at 0 K", "program": "dft", "known_error": "In our tests of r²SCAN on nine mostly stiff crystals without moments, the gap's dE/d ln V was on average 1.0 eV from the measured one and its dE/dP 7 meV per GPa, though a soft crystal's error per GPa can be many times that."}, "notes": ["Its molecules, chains or layers are only weakly bound to one another, so the modulus, and any slope per GPa, is rough.", "The remaining notes are on the crystal's structure and ground state.", "r²SCAN+rVV10 puts Cu's and Ag's filled d levels too high, so such a compound's gap is typically 0.6 to 1.1 eV too narrow, and can close."], "caution": "Some of these results are doubtful; see the notes after them.", "values": {"gap_slope_with_pressure_meV_per_GPa": -46.3, "gap_slope_with_log_volume_eV": 0.51, "least_direct_gap_slope_with_log_volume_eV": 0.74, "hydrostatic_bulk_modulus_GPa": 10.9}, "structure": {"cell": {"a": 6.582, "b": 8.467, "c": 13.326, "beta": 92.42}, "sites": [["Ag", "2a", 0.2177, -0.0059, 0.0885], ["H", "2a", 0.0151, 0.8913, 0.5428], ["H", "2a", 0.0192, 0.6243, 0.2747], ["H", "2a", 0.0944, 0.2225, 0.515], ["H", "2a", 0.0987, 0.5012, 0.1087], ["H", "2a", 0.1615, 0.4125, 0.5603], ["H", "2a", 0.1587, 0.1135, 0.322], ["H", "2a", 0.2693, 0.5823, 0.0217], ["H", "2a", 0.2817, 0.1341, 0.8705], ["H", "2a", 0.345, 0.5846, 0.4426], ["H", "2a", 0.3499, 0.3143, 0.9318], ["H", "2a", 0.3412, 0.0898, 0.4218], ["H", "2a", 0.3964, 0.0269, 0.3004], ["H", "2a", 0.5154, 0.7067, 0.3786], ["H", "2a", 0.4509, 0.7541, 0.5024], ["Si", "2a", 0.1783, 0.8346, 0.3832], ["C", "2a", 0.0357, 0.3407, 0.5295], ["C", "2a", 0.073, 0.7442, 0.2597], ["C", "2a", 0.1546, 0.6099, 0.0758], ["C", "2a", 0.2249, 0.2476, 0.8957], ["C", "2a", 0.275, 0.8171, 0.7479], ["C", "2a", 0.2753, 0.0344, 0.3539], ["C", "2a", 0.3916, 0.7068, 0.4307], ["O", "2a", 0.3411, 0.3168, 0.1944], ["O", "2a", 0.4099, 0.8972, 0.9275], ["O", "2a", 0.4372, 0.6197, 0.8788], ["S", "2a", 0.0456, 0.2139, 0.994], ["S", "2a", 0.1332, 0.3649, 0.7904], ["S", "2a", 0.2785, 0.7263, 0.1739], ["S", "2a", 0.4679, 0.7848, 0.851], ["F", "2a", 0.0865, 0.8087, 0.781], ["F", "2a", 0.2987, 0.9613, 0.7075], ["F", "2a", 0.2919, 0.7104, 0.6749]], "relaxed_in": "r²SCAN+rVV10", "starting_structure": "a measured one from the Crystallography Open Database"}, "ground_state": {"method": "r²SCAN+rVV10", "program": "dft", "energy_above_hull_meV_per_atom": 321, "band_gap_eV": 3.66, "magnetic_order": "none"}, "notes_on_the_results": {"notes": ["With 2% less and more volume (steps of 0.02 in ln V), and the shape and atoms relaxed, the pressure changes by +0.24 and −0.20 GPa, which is a bulk modulus of 10.9 GPa. Each 1% of volume changes a by 0.35%, b by 0.15% and c by 0.51%, and the angles too.", "The r²SCAN+rVV10 gap changes by −10 meV when squeezed and by +11 meV when stretched, so dE/d ln V is 0.51 eV and dE/dP is −46.3 meV per GPa.", "The least direct gap changes by −16 meV when squeezed and by +14 meV when stretched, so its dE/d ln V is 0.74 eV and its dE/dP is −67.4 meV per GPa.", "A slope of under 1 eV in the volume is within the method's error, so even its sign is unsure.", "The remaining notes are on the crystal's structure and ground state.", "Its volume ends 7% smaller than in the measured structure from which it began. The calculation leaves out thermal and zero-point expansion."]}, "run_times": {"this_property": ["r²SCAN+rVV10 relaxation in a fixed cell, 7 runs (66 atoms, 48 k-points): from 58 s (1 step) to 2.7 min (9 steps) on 16 vCPUs, summing to 13 min.", "r²SCAN+rVV10 single point with band energies, 3 runs (66 atoms, 18 k-points, bands at 36 k-points): 28 to 40 s each on 16 vCPUs (AMD EPYC), summing to 1.7 min.", "Together these used 3.9 vCPU-hours."]}}